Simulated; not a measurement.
{"formula": "C9H21P", "space_group": "P-1", "property": "point defect", "of": {"defect": "B on C's site", "site": ["C", "2i", 0.2385, 0.5419, 0.8469]}, "method": {"name": "r²SCAN+rVV10 supercell at one k-point, searched from several starting structures in PBEsol, corrected for its size, and set against HSE06's band edges", "program": "VASP 6.6.1, with our DFT code for the band edges and the permittivity, and pydefect 0.10.1 for the correction", "known_error": "Twenty-four acceptors' levels were 0.26 eV from measured ones on average, and mostly too deep; formation energies were 0.5 eV off for Schottky and Frenkel pairs, nearly all in halides, and a like calculation of neutral oxygen vacancies was 0.8 eV off."}, "notes": ["Only the nearest neighbours are listed, so longer bonds may be left out.", "The remaining notes are on the crystal's structure and ground state.", "In a crystal of molecules, the gap in r²SCAN+rVV10 was typically 35 to 45% narrower than by G₀W₀ in our tests."], "caution": "Some of these results are doubtful; see the notes after them.", "values": {"stable_charges": null, "transition_levels": null, "formation_energy_with_fermi_level_at_valence_band_top_eV": null, "formation_energy_with_fermi_level_in_mid_gap_eV": null}, "structure": {"cell": {"a": 5.468, "b": 7.825, "c": 11.693, "alpha": 95.89, "beta": 94.71, "gamma": 93.36}, "sites": [["C", "2i", 0.0079, 0.0949, 0.2414], ["C", "2i", 0.0288, 0.5384, 0.7519], ["C", "2i", 0.2216, 0.3258, 0.4367], ["C", "2i", 0.2255, 0.3823, 0.9109], ["C", "2i", 0.2385, 0.5419, 0.8469], ["C", "2i", 0.2491, 0.1015, 0.1844], ["C", "2i", 0.2559, 0.1855, 0.517], ["C", "2i", 0.2821, 0.9336, 0.1106], ["C", "2i", 0.4727, 0.2291, 0.6078], ["H", "2i", -0.0003, -0.0153, 0.2921], ["H", "2i", 0.0269, 0.4191, 0.6936], ["H", "2i", 0.0557, 0.3728, 0.9535], ["H", "2i", 0.0864, 0.1637, 0.559], ["H", "2i", 0.1484, 0.9298, 0.8245], ["H", "2i", 0.1494, 0.4636, 0.2112], ["H", "2i", 0.1392, 0.9101, 0.0386], ["H", "2i", 0.2057, 0.4498, 0.4879], ["H", "2i", 0.2356, 0.6579, 0.9078], ["H", "2i", 0.228, 0.2658, 0.8509], ["H", "2i", 0.2549, 0.2079, 0.1305], ["H", "2i", 0.2826, 0.0634, 0.4665], ["H", "2i", 0.2698, 0.8238, 0.161], ["H", "2i", 0.3798, 0.3826, 0.9764], ["H", "2i", 0.3843, 0.3419, 0.389], ["H", "2i", 0.4041, 0.129, 0.2505], ["H", "2i", 0.4146, 0.5532, 0.8088], ["H", "2i", 0.3564, 0.7546, 0.4335], ["H", "2i", 0.4604, 0.9352, 0.0749], ["H", "2i", 0.4501, 0.3495, 0.661], ["H", "2i", 0.4913, 0.1272, 0.6645], ["P", "2i", 0.0636, 0.7163, 0.6607]], "relaxed_in": "r²SCAN+rVV10", "starting_structure": "a measured one from the Crystallography Open Database"}, "ground_state": {"method": "r²SCAN+rVV10", "program": "our DFT code", "energy_above_hull_meV_per_atom": 45, "magnetic_order": "none"}, "notes_on_the_results": {"notes": ["Charges from +1 to −1 were calculated, in a supercell of 124 atoms whose images lie 9.3 Å apart. There, at one mean-value k-point, away from Γ, VASP relaxed eleven defect structures with PBEsol, and then, with r²SCAN+rVV10, the best at each charge that the defect held. A relaxation stops, often at its first step in the second functional, once it is predicted to gain under 4 meV more in the first or 8 meV in the second, and that gain is counted. One that runs out of steps may have up to 50 meV left. The size correction (after Kumagai and Oba) uses a static permittivity of 2.5 to 2.7 by axis. Of three sites it is on the one that is lowest at a charge of −1, by 0.13 and 0.45 eV in PBEsol. Its other charges were started only there, and on another site its levels may differ. Of the nine sites that C has, only three were calculated.", "The band edges are HSE06's, by our DFT code, 5.6 eV apart. Aligned by the mean electrostatic potential, HSE06's valence-band top lies 0.46 eV below r²SCAN+rVV10's, and its conduction-band bottom 0.41 eV above r²SCAN+rVV10's, whose gap is 4.75 eV with the supercell's settings. Unless it is said below, a deep level stays put while those edges move, so its depth changes by that edge's shift.", "The defect's levels aren't settled, since at a charge of +1 a run didn't finish or didn't settle.", "The study goes on without counting those runs of the defect, so none of the numbers below is settled. As the Fermi level rises through the gap, the defect's charge goes from 0 to −1. (0/−1) lies 1.63 eV above the valence-band top and 3.99 eV below the conduction-band bottom. A missing state could only deepen the acceptor level.", "At a charge of −1, it has 2 H at 1.24 Å, where C had 2 H at 1.10 Å. At a charge of 0, with one unpaired electron and 61% of the atoms' spin on one P, it has 2 H at 1.23 Å, where C had 2 H at 1.10 Å.", "Formation energy, not settled: 1.71 eV with the Fermi level in mid-gap (2.90 eV at the valence-band top and −1.10 eV at the conduction-band bottom), with chemical potentials, counted from the elements at 0 K, of −0.99 eV for B and 0.00 eV for C, in equilibrium with elemental C, elemental P, solid CH₄ from the Materials Project and solid BP from the Materials Project. By these energies the crystal can't form from H₂ at 1000 K and 1 bar (−0.71 eV for H), so, of the growths that its competing phases allow, the one that needs the least of that gas is taken, whether or not it is the best. Where the energy is below zero, the defect would form until it had moved the Fermi level. These energies put the crystal 45 meV per atom above its competing phases of other formulas, so it is taken as level with them, which narrows the chemical potentials' range or fixes them.", "At a charge of 0 the defect can capture an electron from the conduction-band bottom, which frees 3.99 eV. Its luminescence isn't settled, since its levels aren't, so these numbers are only for information. The atoms then move, by 3.3 amu^½ Å in mass-weighted distance, and give 0.72 eV to phonons, so the emission peaks at 3.27 eV. By the forces that set off that motion, the phonons' mean energy is 83 meV, and so the Huang–Rhys factor is 8.7. That makes the band 0.58 eV wide at half its height in the cold, and 0.60 eV at 300 K. The two states' parabolas cross 3.7 eV up, which is the classical barrier to capture without light. Any error in HSE06's gap passes into these energies.", "At a charge of +1 at least one starting structure didn't settle, or rearranged the whole cell, and is left out.", "The remaining notes are on the crystal's structure and ground state.", "Its volume ends 7% smaller than in the measured structure from which it began. The calculation leaves out thermal and zero-point expansion."]}, "run_times": {"this_property": ["Our DFT code, r²SCAN single point, 2 runs (62 atoms): 4 s (20 k-points) and 12 s (80 k-points) on 16 vCPUs (AMD EPYC).", "Our DFT code, r²SCAN single point with band energies, 4 runs (62 atoms): from 7 s (50 k-points, bands at 4 k-points) to 16 s (20 k-points, bands at 107 k-points) on 16 vCPUs (AMD EPYC), summing to 45 s.", "Our DFT code, HSE06 single point with band energies (62 atoms, 12 k-points, bands at 3 k-points): 3.7 min on 16 vCPUs (Intel Xeon).", "Our DFT code, r²SCAN DFPT Γ-point phonons, permittivity and Born charges with their ground state (62 atoms, 20 k-points, further k-points of its own for the field's response): 2.5 min on 16 vCPUs (Intel Xeon).", "pydefect, finite-size charge corrections, 12 runs: 2 to 3 s each on 4 vCPUs (AMD EPYC), summing to 27 s.", "Its runs, timed or not, include those on the perfect crystal, and any on an element, but not those behind its hull of competing phases."]}}